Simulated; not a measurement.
{"formula": "Bi4CoFe3O12", "space_group": "P1", "property": "magnetic ground state among collinear orders", "method": {"name": "r²SCAN+U (U = 2.3 eV on Co and 2.5 eV on Fe)", "program": "dft", "known_error": "On oxides and halides with a U in our tests, it told rightly whether a magnet has a net moment or is an antiferromagnet in 158 of 184, missed measured ordered moments by 0.3 μB on average, and gave an order to 10 of 11 that really have none. Its competing phases and elements may have used any of our builds. Put on one zero, their energies agreed within 0.13 meV per atom in nine of ten, but about one magnetic run in fifty ended in another state."}, "notes": ["The moments are spins alone, and a site's is that within a sphere whose radius is about 0.4 of its atom's shortest bond.", "A label such as Fe1 counts that element's sites, in the structure's order.", "The values with spin–orbit coupling rest on a further run, with no atom moved and the spins started along c. All the others leave it out.", "In our tests on oxides, the gap in r²SCAN with a U missed measured ones by 0.5 eV on average, and was about as often too wide as too narrow.", "With spin–orbit coupling a gap in r²SCAN+U is usually too narrow, so it needn't be nearer the real one than the gap without."], "caution": "Some of these results are doubtful; see the notes after them.", "structure": {"cell": {"a": 5.992, "b": 5.309, "c": 9.816, "alpha": 75.17, "beta": 86.23, "gamma": 63.46}, "sites": [["Bi", "1a", 0, 0, 0], ["Bi", "1a", 0.2527, 0.2583, 0.2528], ["Bi", "1a", 0.523, 0.4577, 0.5037], ["Bi", "1a", 0.7637, 0.7062, 0.7566], ["Co", "1a", 0.6628, 0.6189, 0.0914], ["Fe", "1a", 0.173, 0.1101, 0.5898], ["Fe", "1a", 0.4185, 0.3517, 0.8379], ["Fe", "1a", 0.9223, 0.8813, 0.3381], ["O", "1a", 0.1457, 0.469, 0.431], ["O", "1a", 0.1499, 0.9776, 0.4249], ["O", "1a", 0.1139, 0.4327, -0.0834], ["O", "1a", 0.3763, 0.7163, 0.1721], ["O", "1a", 0.406, 0.2023, 0.6751], ["O", "1a", 0.3896, 0.701, 0.6855], ["O", "1a", 0.6206, 1.0342, 0.4208], ["O", "1a", 0.6481, 0.4431, 0.9323], ["O", "1a", 0.652, 0.9401, 0.9292], ["O", "1a", 0.8979, 0.7117, 0.1812], ["O", "1a", 0.9067, 0.2086, 0.175], ["O", "1a", 0.8663, 0.2407, 0.6706]], "relaxed_in": "r²SCAN+U (U = 2.3 eV on Co and 2.5 eV on Fe)", "starting_structure": "a calculated one from the Materials Project"}, "values": {"magnetic_order": "antiferromagnetic", "kind_of_order_is_decided_in_this_method": false, "net_moment_μB_per_formula_unit": 0.0, "site_moments_μB": {"Co": [2.75, -2.75], "Fe1": [3.76, -3.76], "Fe3": [3.76, -3.76], "Fe2": [3.75, -3.75], "O12": [0.19, -0.19], "O7": [0.19, -0.19], "O4": [0.36, -0.36], "O3": [0.2, -0.2]}, "with_spin_orbit": {"sizes_of_spin_moments_μB": {"Co": 2.74, "Fe": 3.75, "O": {"from": 0.0, "to": 0.36}}}, "without_it_on_the_same_k_points": {"sizes_of_spin_moments_μB": {"Co": 2.74, "Fe": 3.75, "O": {"from": 0.0, "to": 0.36}}}, "list_of_orders": [{"order": "the ground state's order (spins opposed in all of the Fe1–Fe3 pairs at 3.67 Å, all of the Fe1–Fe2 pairs at 3.67 Å, all of the Co–Fe3 pairs at 3.72 Å, all of the Co–Fe2 pairs at 3.73 Å, all of the Co–Fe3 pairs at 3.79 Å and none at 4.72 Å)", "energy_meV_per_magnetic_atom": -161}, {"order": "spins opposed in all of the Fe1–Fe3 pairs at 3.67 Å, all of the Fe1–Fe2 pairs at 3.67 Å, all of the Co–Fe3 pairs at 3.72 Å, all of the Co–Fe2 pairs at 3.73 Å, all of the Co–Fe3 pairs at 3.79 Å and all at 4.72 Å", "energy_meV_per_magnetic_atom": -153}, {"order": "spins opposed in none of the Fe1–Fe3 pairs at 3.67 Å, all of the Fe1–Fe2 pairs at 3.67 Å, all of the Co–Fe3 pairs at 3.72 Å, all of the Co–Fe2 pairs at 3.73 Å, all of the Co–Fe3 pairs at 3.79 Å and none at 4.72 Å", "energy_meV_per_magnetic_atom": -125}, {"order": "Co opposed to Fe (spins opposed in none of the Fe1–Fe3 pairs at 3.67 Å, none of the Fe1–Fe2 pairs at 3.67 Å, all of the Co–Fe3 pairs at 3.72 Å, all of the Co–Fe2 pairs at 3.73 Å, all of the Co–Fe3 pairs at 3.79 Å and all at 4.72 Å)", "energy_meV_per_magnetic_atom": -77}, {"order": "parallel spins", "energy_meV_per_magnetic_atom": 0}]}, "ground_state": {"method": "r²SCAN+U", "program": "dft", "energy_above_hull_meV_per_atom": 18}, "notes_on_the_results": {"notes": ["By their coarse meshes of k-points, the list's energies can be several meV off.", "The crystal's relaxation moved far from the starting structure.", "Spins are opposed in all of the Fe1–Fe2 pairs at 3.67 Å and in all of the Fe1–Fe3 pairs at 3.67 Å. The pairs that O bridges at over 140° are Co–O–Fe at 3.80 Å (141°), all opposed; and Fe–O–Fe at 3.80 Å (146°) and 3.86 Å (144°), all opposed.", "This is the lowest state found from 57 collinear starts. The list's distances and energies, per Co or Fe atom, are from rougher runs with fewer k-points, on one structure close to the final one. With the two compared states relaxed and with the full k-points, this state lies 149 meV per Co or Fe atom below parallel spins. The list leaves out further states, from −92 up.", "The electrons with a U may settle in several states, and this is the lowest that a search found in this cell.", "The ground state's band edges weren't searched for again with spin–orbit coupling, so its gap with that may be too wide."]}}